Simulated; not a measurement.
{"formula": "TlFeOsO6", "space_group": "P312", "property": "Bader charges", "method": {"name": "r²SCAN+U (U = 2.5 eV on Fe), with Bader's analysis of the density", "program": "our DFT code", "known_error": "In our tests on over 100 crystals, our DFT code's and VASP's mean charges of an element differed by 0.01 e in the median, and by about 0.3 e at most, in perchlorates, where our DFT code's match a calculation with all the electrons."}, "notes": ["A Bader charge is not an oxidation state: in a salt it's usually smaller, and in an alloy it also counts how the atoms share the space.", "Our own script averages the atoms' charges, and gives any maximum of the density on a bond between two like atoms of a non-metal or metalloid to those atoms.", "Electrons between the atoms, as in an electride, count as an atom's unless the density has a maximum there.", "The values leave out spin–orbit coupling.", "The remaining notes are on the crystal's structure and ground state.", "The magnetic orders were compared without spin–orbit coupling, which is strong on Os, and can change which is lowest.", "r²SCAN+U can choose the wrong magnetic order, or give one to a crystal that really has none."], "caution": "The crystal's structure or ground state is in some doubt; see the notes after the results.", "values": {"mean_charges_e": {"Tl": 1.66, "Fe": 1.94, "Os": 2.58, "O": -1.03}, "mean_basin_volumes_Å3": {"Tl": 16.4, "Fe": 7.4, "Os": 9.9, "O": 12.5}}, "structure": {"cell": {"a": 5.178, "c": 4.699}, "sites": [["Tl", "1a", 0, 0, 0], ["Fe", "1d", "1/3", "2/3", 0.5], ["Os", "1f", "2/3", "1/3", 0.5], ["O", "6l", 0.3749, 0.0125, 0.7244]], "relaxed_in": "r²SCAN+U (U = 2.5 eV on Fe)", "starting_structure": "a calculated one from the Alexandria database"}, "ground_state": {"method": "r²SCAN+U", "program": "our DFT code", "energy_above_hull_meV_per_atom": 92, "magnetic_order": "ferrimagnetic"}, "notes_on_the_results": {"notes": ["The remaining notes are on the crystal's structure and ground state.", "The crystal comes out as a metal with its U, which suits insulators: a U favours moments, and an order of charges or orbitals that would open a gap can be missed."]}, "run_times": {"this_property": ["Our DFT code, r²SCAN+U single point with Bader charges (9 atoms, 1,100 k-points, spin-polarised): 61 s on 16 vCPUs (Intel Xeon)."]}}